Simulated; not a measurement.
{"formula": "Cs4Rb2AuO", "space_group": "Cm", "property": "relaxed structure and formation energy", "method": {"name": "r²SCAN", "program": "dft", "known_error": "On layered and molecular crystals in our tests, it missed measured formation enthalpies by 0.09 eV per atom on average, and without dispersion forces made volumes 4% too large. Its competing phases and elements may have used any of our builds. Put on one zero, their energies agreed within 0.13 meV per atom in nine of ten, but about one magnetic run in fifty ended in another state."}, "notes": ["In our tests the cohesive energies of 22 transition metals missed by 0.4 eV per atom on average, and a compound carries its elements' errors in proportion.", "The states at the Fermi level are averaged over about 0.1 eV.", "A label such as Cs1 counts that element's sites, in the structure's order.", "The formation energy is relative to bcc Cs, bcc Rb, fcc Au and O₂ molecules."], "structure": {"cell": {"a": 17.118, "b": 6.057, "c": 10.264, "beta": 100.42}, "sites": [["Cs", "2a", 0, 0, 0], ["Cs", "2a", 0.0054, 0, 0.4366], ["Cs", "2a", 0.2475, 0, 0.2516], ["Cs", "2a", 0.6043, 0, 0.2692], ["Rb", "2a", 0.3613, 0, 0.6601], ["Rb", "2a", 0.6873, 0, 0.7634], ["Au", "2a", 0.7937, 0, 0.4962], ["O", "2a", 0.0883, 0, 0.2374]], "relaxed_in": "r²SCAN", "before_relaxation": {"source": "a calculated one from the Alexandria database", "space_group": "P1", "cell": {"a": 8.449, "b": 8.526, "c": 9.499, "alpha": 93.03, "beta": 104.6, "gamma": 119.21}, "sites": [["Cs", "1a", 0, 0, 0], ["Cs", "1a", 0.0119, 0.9574, 0.4671], ["Cs", "1a", 0.271, 0.4974, 0.3291], ["Cs", "1a", 0.5276, 0.1612, 0.3257], ["Rb", "1a", 0.3166, 0.653, 0.8209], ["Rb", "1a", 0.6622, 0.3155, 0.8344], ["Au", "1a", 0.6181, 0.9318, 0.6317], ["O", "1a", 0.2001, 0.1545, 0.2909]]}}, "values": {"formation_energy_eV_per_atom": -0.486, "cohesive_energy_eV_per_atom": 1.8, "band_gap_eV": 0.0, "states_at_fermi_level_per_eV_per_atom": 0.39, "unenhanced_sommerfeld_coefficient_mJ_per_K2_per_mol_of_atoms": 0.92, "density_g_per_cm3": 2.9, "volume_Å3_per_atom": 65.42, "magnetic_order": "ferrimagnetic", "kind_of_order_is_decided_in_this_method": false, "net_moment_μB_per_formula_unit": 0.38, "dimensions_of_bonding": 2, "is_polar": true, "nearest_neighbours_Å": {"Cs–O": 2.62, "Rb–Au": 3.55}, "neighbours": {"Cs1": "1 O at 2.62 Å", "Cs2": "1 O at 2.69 Å and 1 Au at 3.78 Å (O–Cs–Au 141°)", "Cs3": "1 O at 2.70 Å, 2 Cs at 3.92 Å, 2 Au at 3.92 Å and 1 Rb at 4.29 Å", "Cs4": "2 O at 3.05 Å (165° apart) and 1 Au at 3.63 Å", "Rb1": "2 Au at 3.55 Å (117° apart), 1 Cs at 4.29 Å and 2 Rb at 4.51 Å", "Rb2": "1 Au at 3.56 Å and 2 Rb at 4.51 Å", "Au": "3 Rb (2 at 3.55 and 1 at 3.56 Å) and 4 Cs (1 at 3.63, 1 at 3.78 and 2 at 3.92 Å)", "O": "5 Cs (3 at 2.62 to 2.70 and 2 at 3.05 Å)"}, "energy_above_hull_meV_per_atom": null}, "notes_on_the_results": {"notes": ["A learned potential took the first steps in at least one of the crystal's relaxations, and DFT finished the one that gave this structure. No distortion of lower symmetry was looked for, except any that an order of spins or orbitals brings, so the crystal may be unstable against one.", "The energy above the hull has no value, since the competing phases weren't searched for spins that no one atom holds, which could lower them too. Nor were the elements, so the formation energy may be too low. The crystal's state without spin lies at least 56 meV per atom above the hull, by our list of measured and predicted phases in the same method, and perhaps much more.", "The crystal's relaxation began in space group P1 with 8 atoms in the primitive cell, and ended within 0.03 Å of the higher symmetry of space group Cm.", "The strongest bonds, judged by their lengths, form layers, and the shortest contact between those is Cs–Rb at 4.90 Å.", "The magnetic order is undecided, since the lowest states are too close to rank with confidence. The spin density's absolute value adds up to 1.01 μB per formula unit, and the moments within atomic spheres, without their signs, to 0.05. Before it's relaxed, this state lies 4.0 meV per atom below the one without spin, and 4.0 on a finer k-mesh. DFT often gives a metal weak moments that the real one lacks, so this one's may not be real.", "The lowest antiferromagnetic state lies level with this one, with the full k-points and before either is relaxed.", "Its bands and formation energy have no values with spin–orbit coupling, since the run with it ended with other moments than the run without, which may or may not be the coupling's doing. Those runs have no gap, with the coupling or without it."]}, "run_times": {"relaxation_and_ground_state": ["The learned potential PET-MAD, first guess at the structure, which DFT may not use (8 atoms): 20 s on 4 vCPUs (AMD EPYC).", "r²SCAN single point, 3 runs (8 atoms): from 31 s (72 k-points, light settings) to 1.9 min (18 k-points, spin-polarised) on 4 vCPUs (Intel Xeon), summing to 4.0 min.", "r²SCAN single point (8 atoms, 72 k-points, spin-polarised, light settings): 13 s on 16 vCPUs (AMD EPYC).", "r²SCAN relaxation, 8 runs (8 atoms): from 26 s (40 k-points, 4 steps) to 2.2 min (192 k-points, 5 steps) on 16 vCPUs, summing to 11 min.", "r²SCAN single point, 28 runs: from 31 s (8 atoms, 48 k-points, light settings) to 12 min (16 atoms, 24 k-points, spin-polarised, light settings) on 4 vCPUs (Intel Xeon), summing to 1.9 h.", "r²SCAN single point, 3 runs (spin-polarised): from 3.9 min (16 atoms, 96 k-points) to 5.5 min (8 atoms, 432 k-points) on 16 vCPUs (Intel Xeon), summing to 14 min.", "r²SCAN relaxation (8 atoms, 192 k-points, spin-polarised, 7 steps): 11 min on 16 vCPUs (Intel Xeon).", "r²SCAN single point with band energies (8 atoms, 192 k-points, bands at 250 k-points, spin-polarised): 2.4 min on 16 vCPUs (Intel Xeon).", "r²SCAN single point with density of states (8 atoms, 48 k-points, 384-point k-mesh for the density of states, spin-polarised): 5.1 min on 4 vCPUs (Intel Xeon).", "r²SCAN+SOC single point with density of states (8 atoms, 48 k-points, 384-point k-mesh for the density of states): 24 min on 16 vCPUs (Intel Xeon).", "Together these used 25 vCPU-hours."]}}